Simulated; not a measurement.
{"formula": "TiSi2O6", "space_group": "C2/c", "property": "doping limits", "method": {"name": "r²SCAN supercells of the charged native defects, at one k-point, corrected for their size, and set against HSE06's band edges", "program": "VASP 6.6.1, with our DFT code for the band edges and the permittivity, and pydefect 0.10.1 for the correction", "known_error": "Where two crystals' limits differed by 0.75 eV or more, the one with the lower value had reached the higher measured carrier density in 26 of 26 p-type pairs, mostly against three oxides, and 36 of 47 n-type ones, and in wide gaps the limits can be too hopeful by 0.7 eV or more."}, "notes": ["The limits are from vacancies of Ti, Si and O; interstitial Ti, Si and O; the antisites O on Ti, O on Si, Ti on O and Si on O. Net charges are in brackets, with any spin. With its electrons paired, each is taken at its usual charges, or, if it has none, at growing charges of both signs, up to one that is too great for it, and beyond 4 only as far as its ions' full charges lead. Unpaired electrons are tried where one of those states has a level for them. A listed state needn't be the defect's stable one anywhere in the gap, and at a high charge may include carriers that the host traps beside it. The supercell has 72 atoms, and its images lie 9.6 Å apart. There, at one mean-value k-point, away from Γ, VASP relaxed 108 defect structures with PBEsol, and then, with r²SCAN, each defect's best at each charge that it held. A relaxation stops, often at its first step in the second functional, once it is predicted to gain under 4 meV more in the first or 8 meV in the second, and that gain is counted. One that runs out of steps may have up to 50 meV left. The size correction (after Kumagai and Oba) uses a static permittivity of 7.9 to 10.0 by axis.", "A limit is the Fermi level at which the first of these native defects costs nothing, and says nothing of whether a dopant dissolves or is shallow.", "The remaining notes are on the crystal's structure and ground state.", "In a wide-gap oxide of Ti, V, Nb, Ta, Mo or W, the gap in r²SCAN is typically 0 to 15% below the measured edge of absorption, by our tests."], "caution": "Some of these results are doubtful; see the notes after them.", "values": {"host_band_gap_eV": 5.21, "p_type_limit_above_valence_band_eV": 1.43, "n_type_limit_below_conduction_band_eV": -1.03, "growth_for_these_limits": "the best for each doping", "are_only_lower_bounds": true}, "structure": {"cell": {"a": 9.615, "b": 8.729, "c": 5.312, "beta": 109.93}, "sites": [["Ti", "4e", 0, 0.1083, 0.25], ["Si", "8f", 0.2017, 0.4164, 0.2499], ["O", "8f", 0.1166, 0.0697, 0.6332], ["O", "8f", 0.1397, 0.2422, 0.2226], ["O", "8f", 0.1419, 0.4931, 0.9574]], "relaxed_in": "r²SCAN", "starting_structure": "a calculated one from the Materials Project"}, "ground_state": {"method": "r²SCAN", "program": "our DFT code", "energy_above_hull_meV_per_atom": 24, "magnetic_order": "none"}, "notes_on_the_results": {"notes": ["Aligned by the mean electrostatic potential, HSE06's valence-band top lies 0.80 eV below r²SCAN's, and its conduction-band bottom 0.57 eV above r²SCAN's, whose gap is 3.85 eV with the supercell's settings. HSE06 can make a gap this wide too narrow, and both limits too hopeful. In our tests the limits were up to 0.7 eV too hopeful in main-group oxides and nitrides, and the gaps fell shortest in salts, while those of titanates and a tantalate were about right. The chemical potentials are bounded by the crystal's competing phases, calculated in our DFT code with r²SCAN at 0 K, and by O₂ at 1000 K and 1 bar, with free energies from CODATA and the NIST-JANAF tables. Any lower form of its own formula is ignored. These energies put the crystal 24 meV per atom above its competing phases of other formulas, which is within the functional's error, so it is taken as level with them, which narrows the chemical potentials' range or fixes them.", "p-type limit: 1.43 eV, counted from the valence-band top into the gap. With the Fermi level there, the O vacancy (2+) costs nothing. This is with chemical potentials, counted from the elements at 0 K, of −7.78 eV for Ti, −6.86 eV for Si and −1.10 eV for O, in equilibrium with O₂ gas at 1000 K and 1 bar, solid SiO₂ from the Materials Project and solid TiO₂ from the Materials Project.", "In that growth, with the Fermi level at the valence-band top, the formation energies, in the order in which the donors would pin it, are −2.87 eV for the O vacancy (2+), −5.25 eV for interstitial Ti (4+), −3.87 eV for interstitial Ti (3+, spin 1/2), −6.42 eV for Ti on O (6+), −5.13 eV for Ti on O (5+, spin 1/2), −3.50 eV for interstitial Si (4+), −4.11 eV for Si on O (6+), −2.72 eV for Si on O (5+, spin 1/2), −0.97 eV for interstitial Si (3+, spin 1/2), −0.74 eV for Ti on O (4+), −0.54 eV for Si on O (4+), 0.99 eV for Ti on O (3+, spin 1/2), 0.82 eV for the O vacancy (+, spin 1/2), 3.29 eV for Si on O (3+, spin 1/2), 4.60 eV for O on Si (4+), 4.24 eV for O on Si (3+, spin 1/2), 3.90 eV for Ti on O (2+, spin 1), 4.57 eV for O on Si (2+, spin 1), 6.37 eV for Si on O (2+), 6.03 eV for O on Si (+, spin 1/2), 8.08 eV for Ti on O (+, spin 1/2) and 8.60 eV for O on Ti (+, spin 3/2). Where a defect costs more at a greater charge, by these energies it never takes that charge with the Fermi level in the gap. Around the O vacancy (2+), one Si atom nearby moves 1.3 Å away from the site, and then has 4 O at 1.60 to 1.75 Å, while one other Si atom moves 0.8 Å away from the site.", "n-type limit: −1.03 eV, counted from the conduction-band bottom into the gap, and so inside the band. Only with the Fermi level there would interstitial O (2−) cost nothing. This is with chemical potentials, counted from the elements at 0 K, of −1.98 eV for Ti, −1.06 eV for Si and −4.00 eV for O, in equilibrium with solid SiO₂ from the Materials Project, solid TiO₂ from the Materials Project and solid Ti₅O₉.", "In that growth, with the Fermi level at the conduction-band bottom, the formation energies, in the order in which the acceptors would pin it, are 2.07 eV for interstitial O (2−), 4.62 eV for the Ti vacancy (4−), 6.31 eV for the Si vacancy (4−), 6.12 eV for the Ti vacancy (3−, spin 1/2), 9.00 eV for O on Si (4−), 7.00 eV for the Si vacancy (3−, spin 1/2), 9.53 eV for O on Ti (4−), 5.19 eV for Si on O (2−), 2.95 eV for Ti on O (−, spin 3/2), 9.70 eV for O on Si (3−, spin 1/2), 10.51 eV for O on Ti (3−, spin 1/2), 4.25 eV for interstitial O (−, spin 1/2), 5.01 eV for Si on O (−, spin 1/2), 11.68 eV for O on Ti (2−), 12.76 eV for O on Si (2−), 14.51 eV for O on Ti (−, spin 1/2) and 14.98 eV for O on Si (−, spin 1/2). Where a defect costs more at a greater charge, by these energies it never takes that charge with the Fermi level in the gap. Interstitial O (2−) has 2 Si at 1.76 to 1.81 Å and 1 Ti at 2.00 Å, and one O atom has moved 1.2 Å away from it.", "O on Ti (2+) is left out, since it doesn't hold that charge here, and takes electrons from the valence band or from distant atoms. Si on O (+), O on Ti (6−), O on Ti (5−), O on Si (6−), O on Si (5−), Ti on O (2−), Si on O (4−) and Si on O (3−) are left out, since each doesn't hold that charge here, and gives electrons to the conduction band or to distant atoms. Whether a defect holds a charge was tested only in PBEsol or r²SCAN, so a state that is left out might be held with the Fermi level between r²SCAN's band edge and HSE06's. The n-type limit lies beyond r²SCAN's own band edge, so such a state could pin the Fermi level sooner. Ti on Si wasn't calculated, being neutral at the ions' usual charges. But such an added ion may take another charge, so a limit may be too hopeful. One of the runs for O on Si (6−) gave no usable energy, so a cheaper form may have been missed. A hole or an electron in a wide orbital that is made of a band's own states is taken to move with that band's edge from r²SCAN to HSE06. The formation energies above include that change, which is 0.57 eV for Ti on O (+, spin 1/2) and 0.57 eV for Si on O (3+, spin 1/2). Far inside a band, a charge state that wasn't calculated can form first. So may one that the defect doesn't hold at the band's edge. Such a limit can therefore be too hopeful, by up to about 1 eV.", "A self-trapped electron in the perfect crystal, which isn't counted here, costs nothing with the Fermi level 0.75 eV below the conduction-band bottom, so by this method it pins the Fermi level there first."]}, "run_times": {"this_property": ["Our DFT code, r²SCAN single point (18 atoms, 48 k-points): 3 s on 16 vCPUs (AMD EPYC).", "Our DFT code, HSE06 single point with band energies (18 atoms, 30 k-points, bands at 3 k-points): 72 s on 16 vCPUs (Intel Xeon).", "Our DFT code, r²SCAN single point with band energies (18 atoms, 96 k-points, bands at 4 k-points): 2 s on one H100 GPU.", "Our DFT code, r²SCAN DFPT Γ-point phonons, permittivity and Born charges with their ground state (18 atoms, 48 k-points, further k-points of its own for the field's response): 4 s on one H100 GPU.", "pydefect, finite-size charge corrections, 150 runs: 2 to 3 s each on 4 vCPUs, summing to 5.5 min.", "Its runs, timed or not, include those on the perfect crystal, and any on an element, but not those behind its hull of competing phases."]}}